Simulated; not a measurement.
{"formula": "HfTiN", "space_group": "C2/m", "property": "band gap", "method": {"name": "HSE06, without phonons or spin–orbit coupling", "program": "dft", "known_error": "In our tests HSE06 closed several narrow gaps, of up to 0.3 eV, and an optical one of 0.75 eV. A zero can also be false where the real crystal has a lower symmetry."}, "notes": ["The calculation keeps the crystal's symmetry, so it could miss a gap that needs orbitals or charges to order, or atoms to pair."], "structure": {"cell": {"a": 11.218, "b": 3.121, "c": 5.368, "beta": 116.99}, "sites": [["Hf", "4i", 0.1196, 0, 0.2989], ["Ti", "4i", 0.3637, 0, 0.1931], ["N", "4i", 0.2489, 0, 0.7574]], "relaxed_in": "r²SCAN", "starting_structure": "a calculated one from the Alexandria database"}, "values": {"band_gap_eV": 0.0}, "ground_state": {"method": "r²SCAN", "program": "dft", "energy_above_hull_meV_per_atom": 36, "band_gap_eV": 0.0, "band_gap_with_spin_orbit_eV": 0.0, "magnetic_order": "none"}, "notes_on_the_results": {"notes": ["The remaining notes are on the crystal's structure and ground state.", "Another structure of this formula, one from OQMD in space group Cmmm, lies 17 meV per atom below the crystal."]}, "run_times": {"this_property": ["HSE06 single point with band energies (6 atoms, 225 k-points, bands at 13 k-points): 3.4 min on 16 vCPUs (AMD EPYC).", "HSE06 single point (6 atoms, 225 k-points): 58 s on 16 vCPUs (AMD EPYC).", "Together these used 69 vCPU-minutes."]}}